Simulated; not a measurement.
{"formula": "AgCu2NiCl6", "space_group": "P-1", "property": "orbital make-up of the electronic states", "method": {"name": "r²SCAN+U (U = 3 eV on Cu and 2.4 eV on Ni), with Löwdin's projections of the states", "program": "our DFT code", "known_error": "In our tests on eleven compounds of Cr to Ni, VASP's U, which acts on other orbitals than our DFT code's, gave the d states 1 to 9 points more of the valence edge, in one made the lowest empty state another band's, and moved the d states' centre up by up to 0.4 eV and the anion's p down by up to 0.6 in the five where those were compared, while another choice of orbitals often changes a share by 10 to 60% of itself."}, "notes": ["Our DFT code projects the states on free atoms' orbitals, made orthogonal by Löwdin's method, and our own script averages over energy, so counts and shares are approximate.", "A shell's centre is the mean energy of the middle 80% of its filled states, over all its element's atoms, and its marks are the means around their 10% and 90% points. Its count includes its share of the bonds, so a formally empty shell has one too.", "Energies are from the Fermi level, and states are counted down to −12 eV, or −17 for Cl 3p. A shell may have gaps between its marks, so its centre is a mean and needn't be a level. Weight in a distant band can pull a mark far out, and the centre too.", "The U lowers the filled states of the shell that it acts on and raises the empty ones, so these figures depend on its size.", "Densities of states are of both spins, and are converged to about 5%, except beside narrow peaks and in dips. Those at the Fermi level are averaged over about 0.1 eV, so beside a steep edge they take in its tail.", "The rest of the states lies in shells that aren't named, such as most elements' outer s, or in no orbital, as between the atoms. Most metals' empty p shells aren't projected on, so their neighbours' counts and shares take in part of that weight.", "The remaining notes are on the crystal's structure and ground state.", "r²SCAN+U can choose the wrong magnetic order, or give one to a crystal that really has none.", "With a U, an order of the d orbitals can distort a crystal far more than it really does."], "caution": "The crystal's structure or ground state is in some doubt; see the notes after the results.", "values": {"filled_shells": {"Ag 4d": {"electrons_per_atom": 9.8, "centre_eV": -2.21, "lower_mark_eV": -3.9, "upper_mark_eV": -0.7}, "Cu 3d": {"electrons_per_atom": 9.6, "centre_eV": -2.32, "lower_mark_eV": -4.2, "upper_mark_eV": -0.9}, "Ni 3d": {"electrons_per_atom": 8.3, "centre_eV": -4.02, "lower_mark_eV": -6.0, "upper_mark_eV": -2.3}, "Cl 3p": {"electrons_per_atom": 5.6, "centre_eV": -3.07, "lower_mark_eV": -5.0, "upper_mark_eV": -1.0}}, "states_at_the_fermi_level_per_eV_per_atom": 0.52, "mean_states_per_eV_per_atom_in_ranges_from_the_fermi_level": {"−1.5 to 0 eV": 0.95, "−0.3 to 0 eV": 0.4, "0 to 0.3 eV": 0.31, "0 to 1.5 eV": 0.066}, "shares_at_the_fermi_level_percent": {"Cu 3d": 53, "Cl 3p": 37, "Ag 4d": 7, "Ni 3d": 1, "the rest": 2}, "states_at_the_fermi_level_per_eV_per_atom_of_its_element": {"Ag 4d": 0.34, "Cu 3d": 1.37, "Ni 3d": 0.039, "Cl 3p": 0.32}}, "structure": {"cell": {"a": 6.246, "b": 6.4, "c": 6.96, "alpha": 64.05, "beta": 63.87, "gamma": 61.37}, "sites": [["Ag", "1a", 0, 0, 0], ["Cu", "2i", 0.2202, 0.2331, 0.2972], ["Ni", "1h", 0.5, 0.5, 0.5], ["Cl", "2i", 0.114, 0.4164, 0.736], ["Cl", "2i", 0.2685, 0.8821, 0.2665], ["Cl", "2i", 0.4278, 0.7285, 0.7349]], "relaxed_in": "r²SCAN+U (U = 3 eV on Cu and 2.4 eV on Ni)", "starting_structure": "a calculated one from the Alexandria database"}, "ground_state": {"method": "r²SCAN+U", "program": "our DFT code", "energy_above_hull_meV_per_atom": 68, "magnetic_order": "ferrimagnetic"}, "notes_on_the_results": {"notes": ["Within 1.5 eV of the Fermi level the density of states, per eV and atom and averaged over about 0.1 eV, is highest (1.63) at the lower end of that range. Within 1.5 eV of the Fermi level it is lowest (0.000) at +1.25 eV.", "The remaining notes are on the crystal's structure and ground state.", "The crystal's relaxation began in space group R-3 with 10 atoms in the primitive cell, and didn't keep that symmetry.", "The electrons with a U may settle in several states, and this is the lowest that a search found in this cell.", "The crystal comes out as a metal with its U, which suits insulators: a U favours moments, and an order of charges or orbitals that would open a gap can be missed."]}, "run_times": {"this_property": ["Our DFT code, r²SCAN+U single point with density of states (10 atoms, 294 k-points, 1,716-point k-mesh for the density of states, spin-polarised): 12 min on 16 vCPUs (Intel Xeon)."]}}